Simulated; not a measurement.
{"material": "amorphous Hf₅₅Al₃₇Ti₈ oxide", "family": "amorphous high-κ oxides", "design": {"base": "Hf", "second": "Al", "second_percent": 37, "third": "Ti", "third_percent": 8, "fourth": null, "fourth_percent": 0, "nitrogen": 0}, "nominal_atomic_percent": {"Al": 13.14, "Hf": 19.54, "O": 64.48, "Ti": 2.84}, "method": "One cell of this glass, which learned potentials quenched from the melt and DFT then relaxed. One cell's values scatter about the glass's. Springs kept the hot anions from pairing. So fast a quench leaves more disorder than a real glass has, and the composition may really crystallise or unmix. VASP then calculated the cells in r²SCAN+rVV10 at one k-point, without spin. A cell counts as relaxed if no force is over 0.15 eV/Å. A learned potential proposes how the ions follow a strain or a field, and directions in which it slides are pinned. That can leave one cell's modulus a fifth too high. The moduli are Voigt's averages, an upper bound. Neighbours are counted within 1.32 times the cation's usual distance to its three nearest anions, and their means are over the cations. The mean bond length averages each kind of bond's median. The formation energy is from the elements' crystals and molecules, whose runs had their own cutoff and k-meshes, with no correction. The electrons' responses are plain r²SCAN's. The spectrum is of independent electrons on a finer mesh, with the empty bands raised by HSE06's shift. Tauc's line is fitted where α is 30,000 to 200,000 per cm, and no gap is given where it ends well below the cells' lowest transitions. The index is at 633 nm, from ε∞ in a finite field, with that spectrum's dispersion.", "check_against_measurements": {"summary": "Against measurements on dense films and bulk glasses of oxides and oxynitrides, this method's mean error, and its root-mean-square error in a change, were: density 1% low and 5% (45 cases); Young's modulus 18% low and 21% (29 cases); index 1% high and 3% (34 cases); dielectric constant κ 3% low and 37% (76 cases); Tauc gap 13% low and 23% (31 cases, and 1 with no value). Over amorphous materials of all sorts, they were 1% high and 2% for 50 bond lengths, and 1% high and 13% for 53 coordination numbers. No formation energy or thermal conductivity was compared.", "properties": {"density": {"bar": "met", "least_change_taken_as_resolved": "12%"}, "Young's modulus": {"bar": "missed, with an error in a change of 21% (23% among films), against a bar of 11% and 64% for predicting no change", "least_change_taken_as_resolved": "26%"}, "refractive index": {"bar": "missed, with an error in a change of 4.1% among films, against a bar of 3.5% and 19% for predicting no change", "least_change_taken_as_resolved": "7%"}, "dielectric constant κ": {"bar": "missed, with an error in a change of 37% (45% among films), against a bar of 15% and 90% for predicting no change", "least_change_taken_as_resolved": "57%"}, "Tauc gap": {"bar": "missed, with an error in a change of 23%, against a bar of 9% and 39% for predicting no change", "least_change_taken_as_resolved": "26%"}, "mean bond length": {"bar": "missed, with an error in a change of 2.7% among films, against a bar of 2% and 22% for predicting no change", "least_change_taken_as_resolved": "4%"}, "mean coordination number": {"bar": "missed, with an error in a change of 13% (15% among films), against a bar of 10% and 69% for predicting no change", "least_change_taken_as_resolved": "17%"}}}, "atoms_in_the_cell": {"Al": 12, "Hf": 19, "O": 62, "Ti": 3}, "density_g_per_cm3": 7.224, "youngs_modulus_gpa": 154.448, "mean_coordination": 5.735, "mean_bond_length_angstrom": 2.0, "formation_energy_ev_per_atom": -3.521, "bulk_modulus_gpa": 131.917, "shear_modulus_gpa": 59.181, "failures": [], "structure_from_the_learned_potential": {"cubic_cell_side_angstrom": 10.373, "positions_angstrom": {"Al": [[1.132, 5.377, 6.342], [4.814, 4.301, 1.366], [2.684, 2.464, 7.286], [10.07, 2.118, 7.803], [7.2, 4.688, 2.396], [8.841, 6.016, 8.55], [5.856, 8.88, 9.977], [2.27, 7.461, 4.48], [1.11, 7.632, 8.544], [6.053, 7.559, 2.076], [0.586, 9.628, 3.449], [7.344, 3.778, 10.18]], "Hf": [[8.541, 9.31, 7.868], [0.682, 4.097, 3.345], [10.082, 5.78, 0.823], [8.886, 6.934, 3.798], [1.005, 9.703, 6.345], [6.177, 6.672, 7.025], [3.784, 9.612, 2.093], [4.147, 4.542, 4.407], [5.673, 3.592, 7.273], [8.61, 1.319, 5.343], [2.965, 6.678, 1.281], [3.365, 1.349, 4.542], [6.216, 1.533, 2.085], [8.572, 4.496, 6.064], [2.94, 5.219, 8.721], [9.374, 1.718, 1.882], [1.557, 10.337, 9.962], [8.724, 9.152, 0.737], [4.227, 9.348, 6.997]], "O": [[1.326, 1.963, 8.508], [5.579, 8.999, 3.049], [4.841, 5.435, 8.019], [10.348, 5.19, 4.895], [4.724, 0.509, 8.148], [0.55, 7.984, 4.197], [3.11, 7.859, 3.026], [7.042, 8.037, 0.715], [0.047, 3.592, 1.418], [7.271, 2.856, 6.026], [9.917, 5.278, 7.352], [5.523, 5.151, 5.671], [2.651, 8.635, 5.764], [9.357, 2.707, 9.293], [5.235, 0.001, 0.551], [2.291, 1.009, 6.3], [9.452, 7.475, 1.758], [1.127, 4.662, 9.75], [7.375, 9.709, 9.36], [1.302, 5.718, 2.171], [2.512, 5.769, 4.944], [2.035, 4.064, 7.069], [7.373, 4.936, 7.664], [7.804, 0.537, 1.266], [5.068, 2.639, 0.827], [5.2, 8.181, 8.4], [9.695, 2.468, 3.696], [7.555, 10.131, 6.253], [10.295, 8.304, 7.228], [0.614, 1.375, 0.718], [5.808, 3.636, 3.094], [6.427, 2.814, 9.006], [7.946, 6.306, 5.462], [3.044, 1.242, 10.291], [7.954, 8.666, 4.025], [5.601, 8.191, 5.835], [4.427, 1.049, 2.878], [7.744, 3.006, 1.465], [9.814, 2.823, 6.254], [8.58, 5.049, 10.03], [3.612, 4.974, 0.261], [4.639, 7.849, 0.949], [2.086, 9.31, 8.241], [3.906, 3.03, 8.452], [4.775, 0.125, 5.363], [2.314, 6.967, 9.772], [4.118, 5.437, 2.599], [4.162, 2.872, 5.825], [10.243, 0.078, 4.849], [8.974, 5.099, 2.716], [10.069, 6.977, 9.504], [6.898, 6.371, 3.006], [2.19, 9.079, 0.933], [1.92, 6.528, 7.426], [9.9, 10.079, 2.187], [2.213, 10.355, 3.465], [2.456, 3.185, 3.808], [7.194, 0.944, 3.888], [9.988, 9.608, 9.605], [7.829, 7.388, 7.992], [6.351, 4.955, 0.805], [9.744, 0.522, 7.251]], "Ti": [[0.628, 2.984, 10.061], [6.483, 9.523, 4.655], [4.665, 1.578, 9.639]]}}, "structure_relaxed_by_dft": {"cubic_cell_side_angstrom": 10.369, "positions_angstrom": {"Al": [[1.116, 5.362, 6.347], [4.813, 4.306, 1.36], [2.692, 2.452, 7.287], [10.08, 2.111, 7.798], [7.207, 4.688, 2.39], [8.824, 6.009, 8.548], [5.854, 8.865, 9.979], [2.281, 7.456, 4.475], [1.1, 7.627, 8.538], [6.037, 7.56, 2.091], [0.583, 9.626, 3.434], [7.345, 3.767, 10.176]], "Hf": [[8.546, 9.305, 7.868], [0.684, 4.101, 3.344], [10.083, 5.779, 0.815], [8.877, 6.937, 3.795], [1.001, 9.683, 6.317], [6.173, 6.671, 7.03], [3.775, 9.627, 2.084], [4.145, 4.543, 4.404], [5.669, 3.586, 7.272], [8.621, 1.324, 5.341], [2.963, 6.684, 1.281], [3.362, 1.356, 4.535], [6.222, 1.538, 2.104], [8.562, 4.499, 6.057], [2.934, 5.211, 8.714], [9.375, 1.713, 1.881], [1.552, 10.331, 9.944], [8.715, 9.143, 0.735], [4.228, 9.353, 6.982]], "O": [[1.334, 1.95, 8.516], [5.566, 9.012, 3.046], [4.834, 5.429, 8.019], [10.343, 5.187, 4.899], [4.683, 0.528, 8.137], [0.561, 7.995, 4.21], [3.114, 7.865, 3.023], [7.036, 8.033, 0.735], [0.051, 3.588, 1.419], [7.263, 2.863, 6.025], [9.904, 5.274, 7.354], [5.517, 5.15, 5.675], [2.667, 8.618, 5.763], [9.356, 2.69, 9.289], [5.234, 10.368, 0.539], [2.293, 0.995, 6.301], [9.458, 7.474, 1.761], [1.126, 4.653, 9.754], [7.379, 9.688, 9.367], [1.3, 5.717, 2.169], [2.512, 5.761, 4.934], [2.028, 4.05, 7.066], [7.366, 4.942, 7.663], [7.796, 0.537, 1.27], [5.068, 2.641, 0.829], [5.198, 8.188, 8.394], [9.696, 2.474, 3.695], [7.567, 10.119, 6.243], [10.281, 8.291, 7.216], [0.622, 1.375, 0.722], [5.811, 3.634, 3.091], [6.43, 2.803, 9.0], [7.936, 6.312, 5.464], [3.046, 1.23, 10.321], [7.95, 8.669, 3.995], [5.618, 8.2, 5.831], [4.421, 1.06, 2.872], [7.75, 3.006, 1.468], [9.808, 2.826, 6.256], [8.582, 5.035, 10.027], [3.614, 4.982, 0.261], [4.637, 7.86, 0.942], [2.067, 9.3, 8.228], [3.895, 3.038, 8.464], [4.778, 0.128, 5.353], [2.29, 6.957, 9.774], [4.134, 5.453, 2.597], [4.163, 2.869, 5.832], [10.232, 0.082, 4.829], [8.98, 5.088, 2.721], [10.051, 6.977, 9.497], [6.906, 6.371, 2.999], [2.183, 9.076, 0.928], [1.908, 6.517, 7.42], [9.894, 10.074, 2.177], [2.207, 10.356, 3.471], [2.468, 3.19, 3.802], [7.196, 0.953, 3.895], [9.988, 9.609, 9.595], [7.825, 7.387, 7.993], [6.355, 4.947, 0.799], [9.755, 0.518, 7.237]], "Ti": [[0.626, 2.976, 10.067], [6.484, 9.522, 4.658], [4.659, 1.573, 9.655]]}}, "run_times": ["melt and quench on the learned potential PET-MAD-S 1.6 (with VASP's single points, to correct its pressure), 6 runs (96 to 104 atoms): 3,521 to 10,667 s each on 4 vCPUs (AMD EPYC, Intel Xeon).", "r²SCAN+rVV10 relaxation in VASP, 6 runs (96 to 104 atoms): 242 to 838 s each on 16 vCPUs (AMD EPYC, Intel Xeon).", "r²SCAN response to a field in VASP, 4 runs (96 to 104 atoms): 726 to 2,524 s each on 16 vCPUs (AMD EPYC, Intel Xeon).", "r²SCAN+rVV10 force constants in VASP, 4 runs (96 to 104 atoms): 687 to 1,705 s each on 16 vCPUs (AMD EPYC).", "r²SCAN+rVV10 elastic constants in VASP, 6 runs (96 to 104 atoms): 834 to 2,038 s each on 16 vCPUs (AMD EPYC, Intel Xeon).", "HSE06 levels in VASP, 4 runs (96 to 104 atoms): 218 to 270 s each on 16 vCPUs (AMD EPYC).", "r²SCAN optical spectrum in VASP, 4 runs (96 to 104 atoms): 570 to 811 s each on 16 vCPUs (AMD EPYC, Intel Xeon)."]}